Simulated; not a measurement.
{"formula": "ScSbSe3", "space_group": "R3m", "property": "lattice thermal conductivity", "of": {"temperature_K": 300}, "method": {"name": "the phonons' Boltzmann equation with three-phonon, four-phonon and isotope scattering, and wave-like tunnelling between branches, on forces from r²SCAN+rVV10", "program": "The DFT code, phono3py 4.13 and FourPhonon 1.3, with our own scripts for the force constants", "known_error": "In our test of r²SCAN+rVV10 near 300 K on 14 crystals of layers or chains, and none of molecules, it was typically a factor of 1.4 from the measured value, and mostly too high."}, "notes": ["The crystal is taken as perfectly ordered, and any mixing of its elements on one kind of site, as in a solid solution, would usually lower the conductivity, and greatly if their masses differ widely.", "The conductivity is a mean over directions, for the perfect lattice as it is at 0 K, whether or not that survives to this temperature.", "The force constants were fitted to the forces in 166 randomly displaced supercells, with Born charges found by perturbation theory with r²SCAN.", "Across weak bonds the value is the least sure: in three layered crystals, other random supercells moved it by 11 to 24%, and the ratio of the best direction to the worst by up to 37%.", "The strongest bonds set the cubic forces' share, which says little of a loosely held atom.", "The carriers' medians are weighted by the heat that each mode carries, and that of the free path needn't be the product of the other two. These medians follow whichever modes still carry the heat, so more scattering can raise them.", "The carriers' speed along a direction is only its part that way, and the figures that name no direction are of the mean.", "Branches are counted from the lowest at each wavevector.", "The phonons' mesh has 2,601 wavevectors, and a listed mode's share of the heat is that of all its equivalent wavevectors together. The modes nearest Γ also stand for the longer waves that the mesh misses, so their shares, and those of the lowest frequencies, depend on the mesh.", "Tunnelling between branches is in the conductivity, and is left out of the shares of the heat and of the medians.", "An element's sites are numbered in the order in which the structure lists them.", "Wavevectors q are in the reciprocal axes of the conventional cell.", "The values leave out spin–orbit coupling.", "The remaining notes are on the crystal's structure and ground state.", "Without spin–orbit coupling, a narrow gap in r²SCAN+rVV10 of a compound of Sb, Te, Hg or Tl can be too wide as well as too narrow.", "With spin–orbit coupling a gap in r²SCAN+rVV10 is usually too narrow, so it needn't be nearer the real one than the gap without."], "structure": {"cell": {"a": 3.935, "c": 28.501}, "sites": [["Sc", "3a", 0, 0, 0], ["Sb", "3a", 0, 0, 0.2031], ["Se", "3a", 0, 0, 0.38], ["Se", "3a", 0, 0, 0.6077], ["Se", "3a", 0, 0, 0.8157]], "relaxed_in": "r²SCAN+rVV10", "starting_structure": "a calculated one, made by putting other elements into a structure from the Materials Project or the Crystallography Open Database and relaxing it with the learned potential PET-OMat"}, "values": {"conductivity_W_per_m_K": 3.1, "conductivity_by_axis_W_per_m_K": {"a": 3.9, "b": 3.9, "c": 1.4}, "isotopically_pure_conductivity_W_per_m_K": 3.1, "conductivity_in_100_nm_grains_W_per_m_K": 2.0, "conductivity_by_axis_within_one_100_nm_grain_W_per_m_K": {"a": 2.8, "b": 2.8, "c": 0.54}, "frequency_below_which_heat_is_carried_in_100_nm_grains_cm-1": {"50%": 51, "90%": 110}, "percent_of_heat_by_the_lowest_three_branches_in_100_nm_grains": 72, "lattice_thermal_diffusivity_mm2_per_s": 2.0, "isochoric_heat_capacity_MJ_per_m3_K": 1.56, "heat_carriers": {"median_free_path_nm": 41, "median_speed_km_per_s": 2.0, "median_lifetime_ps": 15, "percent_of_heat_capacity_that_carries_half_the_heat": 0.99}, "heat_carriers_along_the_best_direction": {"median_speed_km_per_s": 1.6, "median_lifetime_ps": 12, "percent_of_heat_capacity_that_carries_half_the_heat": 0.97}, "heat_carriers_along_the_worst_direction": {"median_speed_km_per_s": 1.6, "median_lifetime_ps": 81, "percent_of_heat_capacity_that_carries_half_the_heat": 0.05}, "frequency_below_which_heat_is_carried_cm-1": {"50%": 38, "90%": 96}, "percent_of_heat_by_frequency_cm-1": {"0 to 20": 19, "20 to 40": 34, "40 to 60": 16, "60 to 80": 12, "80 to 100": 11, "100 to 120": 4, "120 to 140": 2, "over 140": 4}, "percent_of_heat_by_branch": {"1": 26, "2": 26, "3": 29, "4": 5, "5": 3, "6": 4, "7 to 15": 6}, "modes_that_carry_the_most_heat": [{"branch": 3, "at": "q = (1/17, 0, 0)", "equivalent_wavevectors": 6, "frequency_cm-1": 24, "speed_km_per_s": 4.2, "lifetime_ps": 42, "percent_of_heat": 3.9}, {"branch": 3, "at": "q = (1/17, 0, 1/3)", "equivalent_wavevectors": 6, "frequency_cm-1": 25, "speed_km_per_s": 3.9, "lifetime_ps": 52, "percent_of_heat": 3.2}, {"branch": 3, "at": "q = (0, 0, 1/3)", "equivalent_wavevectors": 2, "frequency_cm-1": 13, "speed_km_per_s": 3.2, "lifetime_ps": 250, "percent_of_heat": 3.0}, {"branch": 1, "at": "q = (0, 1/17, 1/3)", "equivalent_wavevectors": 6, "frequency_cm-1": 14, "speed_km_per_s": 2.0, "lifetime_ps": 170, "percent_of_heat": 2.8}, {"branch": 1, "at": "q = (1/17, 0, 0)", "equivalent_wavevectors": 6, "frequency_cm-1": 11, "speed_km_per_s": 2.1, "lifetime_ps": 120, "percent_of_heat": 2.7}, {"branch": 3, "at": "q = (0, 1/17, 1/3)", "equivalent_wavevectors": 6, "frequency_cm-1": 27, "speed_km_per_s": 3.9, "lifetime_ps": 31, "percent_of_heat": 2.0}, {"branch": 1, "at": "q = (1/17, 0, 1/3)", "equivalent_wavevectors": 6, "frequency_cm-1": 16, "speed_km_per_s": 2.3, "lifetime_ps": 84, "percent_of_heat": 1.8}, {"branch": 2, "at": "q = (0, 1/17, 1/3)", "equivalent_wavevectors": 6, "frequency_cm-1": 15, "speed_km_per_s": 2.2, "lifetime_ps": 85, "percent_of_heat": 1.8}], "heat_capacity_weighted_anharmonic_linewidth_percent_of_frequency": 2.6, "cubic_forces_at_classical_thermal_displacements_percent_of_harmonic": 18, "four_phonon_percent_of_heat_carrying_phonons_scattering": 6, "tunnelling_percent_of_conductivity": 4}, "ground_state": {"method": "r²SCAN+rVV10", "program": "dft", "energy_above_hull_meV_per_atom": 41, "magnetic_order": "none"}, "notes_on_the_results": {"notes": ["The conductivity would be 7% higher without four-phonon scattering, and 3% lower in the relaxation-time approximation.", "Our own correction for the longest sound waves, which phono3py's mesh samples poorly, gives 10% of the conductivity.", "The grains' walls are taken to scatter every phonon. The conductivity in grains includes 0.11 W/(m K) of tunnelling, which was calculated again with the walls' scattering added to the modes' widths. The values by axis within one grain include tunnelling.", "Tunnelling isn't calculated again for the mean values without four-phonon scattering and with one isotope of each element, but is held at 0.12 W/(m K).", "By the fitted force constants, the lowest optical mode at Γ is 55 cm⁻¹, moving the atoms mostly perpendicular to c, with 45% of its kinetic energy on Se (29% on Se1), 42% on Sb and 13% on Sc; and the lowest mode of the waves that double the cell, at q = (0, 0, 3/2), is 20 cm⁻¹, moving the atoms mostly perpendicular to c, with 52% of its kinetic energy on Se (20% on Se3 and 17% on Se2) and 39% on Sb. Under 40 cm⁻¹ the fit can be off by tens of cm⁻¹, and can hide a weak instability. A mode can be low because its atoms are heavy, so these shares needn't show which atom is held most loosely.", "A separate calculation of its harmonic spectrum, by frozen waves, found no imaginary mode at its own wavevectors.", "The remaining notes are on the crystal's structure and ground state.", "Another structure of this formula, one from Alexandria in space group P2_1/m, lies 14 meV per atom below the crystal."]}, "run_times": {"this_property": ["Drawing of randomly displaced supercells: 1 s on 4 vCPUs (Intel Xeon).", "r²SCAN+rVV10 single point, 94 runs: from 7 s (30 atoms, 10 k-points) to 30 s (30 atoms, 36 k-points) on 16 vCPUs (AMD EPYC), summing to 17 min.", "r²SCAN+rVV10 single point, 76 runs: from 17 s (20 atoms, 15 k-points) to 26 s (25 atoms, 10 k-points) on 4 vCPUs (AMD EPYC), summing to 28 min.", "r²SCAN DFPT permittivity and Born charges with their ground state (5 atoms, 242 k-points, further k-points of its own for the field's response): 21 s on 16 vCPUs (AMD EPYC).", "phono3py and FourPhonon, phonon Boltzmann transport with three-phonon scattering and randomly sampled four-phonon processes, after a fit of force constants to given forces (5 atoms, 2,601 three-phonon q-points): 5.0 min on 16 vCPUs (AMD EPYC).", "Together these used 7.9 vCPU-hours."]}}